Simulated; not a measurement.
{"formula": "Mg2HgF6", "space_group": "P-31m", "property": "refractive index and optical absorption", "method": {"name": "r²SCAN by independent particles, moved to HSE06's gap, without excitons, local fields, phonons or spin–orbit coupling", "program": "dft", "known_error": "In our tests on 54 crystals with direct gaps over 1.2 eV, it missed the refractive index measured below the gap by 3% on average, while Abbe numbers were about a quarter too high, and absorption near the edge was often only half the measured."}, "notes": ["If p, d or f levels of Hg form a band edge, spin–orbit coupling mixes them, which can brighten a weak or forbidden transition, though not one that parity forbids.", "The onsets rest on HSE06's gap, which is too narrow in such halides, and leave out excitons, which lower a real edge and so take back part of that error. In our tests on five, that gap lay from 1.5 eV under the measured edge of absorption to 0.3 above it.", "Coordinates of k are in the reciprocal axes of the conventional cell.", "The remaining notes are on the crystal's structure and ground state.", "The gap of a halide in r²SCAN is typically 25 to 35% too narrow, by our tests.", "With spin–orbit coupling a gap in r²SCAN is usually too narrow, so it needn't be nearer the real one than the gap without."], "caution": "Some of these results are doubtful; see the notes after them.", "structure": {"cell": {"a": 5.236, "c": 4.81}, "sites": [["Mg", "2c", "1/3", "2/3", 0], ["Hg", "1b", 0, 0, 0.5], ["F", "6k", 0.3614, 0, 0.2197]], "relaxed_in": "r²SCAN", "starting_structure": "a calculated one from the Alexandria database"}, "values": {"refractive_index_at_long_wavelengths": 1.5, "electronic_permittivity": 2.24, "refractive_index_at_589_nm": 1.51, "birefringence_at_long_wavelengths": 0.002, "birefringence_at_589_nm": 0.002, "abbe_number": 60, "onset_of_direct_absorption_at_1_per_μm_eV": 5.76, "onset_above_band_gap_eV": 0.75, "onset_of_direct_absorption_at_10_per_μm_eV": 6.4, "direct_absorption_at_589_nm_per_μm": 0, "efficiency_of_an_ideal_solar_cell_0.5_μm_thick_by_direct_absorption_percent": 0.0}, "ground_state": {"method": "r²SCAN", "program": "dft", "energy_above_hull_meV_per_atom": 35, "magnetic_order": "none"}, "notes_on_the_results": {"notes": ["Every transition is moved up by 1.48 eV, which makes the least direct gap 5.76 eV, as in HSE06. The band gap in HSE06 is 5.01 eV, and without phonons nothing is absorbed between the two.", "The transition across r²SCAN's least direct gap, at a point near k = (0.03, 0.02, 0.04), is weak: its Kane energy 2|p|²/m is 0.10 eV, as a mean over polarisations (0.09 across c and 0.12 along c). The first transition at that point whose mean Kane energy is 1 eV or more lies 0.42 eV higher.", "Up to 13 eV, the mean ε₂, smoothed by 0.1 eV, has peaks of 0.79 at 6.7 eV and 1.8 at 8.1 eV.", "Spin–orbit coupling, which is left out, narrows the least direct gap by 0.18 eV, and may move the onsets by as much."]}, "run_times": {"this_property": ["HSE06 single point with band energies (9 atoms, 4×4×4 k-mesh, bands at 3 k-points): 13 s on 16 vCPUs (Intel Xeon).", "r²SCAN single point with independent-particle optics (9 atoms, 150 k-points, 67 bands, k·p interpolation between the k-points): 15 s on 4 vCPUs (AMD EPYC).", "r²SCAN single point with independent-particle optics (9 atoms, 150 k-points, 1 k-point for the optics, 16 empty bands): 5 s on 4 vCPUs (AMD EPYC).", "Together these used 4.8 vCPU-minutes."]}}